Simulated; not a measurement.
{"formula": "MnSnCl4", "space_group": "Pmn2_1", "property": "effective masses", "method": {"name": "r²SCAN+U+rVV10 without spin–orbit coupling or phonons, as the bare bands' conductivity masses, averaged over each edge's carriers at 300 K", "program": "The DFT code and BoltzTraP2 26.3.1", "known_error": "We have no test on magnets, whose masses depend strongly on the functional and the U."}, "notes": ["The layers lie in the bc plane.", "A carrier's mass is the harmonic mean over directions.", "The distance to the next band is the least at one k-point, among the states within 0.1 eV of the edge.", "The masses are averaged over magnetic domains.", "Spin–orbit coupling on its heavy atoms can change the masses markedly.", "The moments are held in their order, which a real crystal may have lost at 300 K. Another order, even of nearly the same energy, can halve or double a heavy mass.", "These masses can depend strongly on the U, and with the same U two codes differed by a quarter in one of our tests. Real carriers in such a crystal may hop as small polarons, which are left out.", "The remaining notes are on the crystal's structure and ground state.", "In our tests on five chlorides and bromides, the gap in r²SCAN with a U was up to 1.5 eV too narrow.", "r²SCAN+U+rVV10 can choose the wrong magnetic order, or give one to a crystal that really has none."], "caution": "The crystal's structure or ground state is in some doubt; see the notes after the results.", "values": {"electron_mass_mₑ": 0.55, "electron_masses_by_direction_mₑ": {"along b": 0.47, "along c": 0.55, "along a": 0.64}, "electron_mass_within_layers_mₑ": 0.51, "electron_density_of_states_mass_mₑ": 0.53, "effective_density_of_conduction_states_at_300_K_per_cm3": 9.6e+18, "distance_to_the_next_conduction_band_of_its_spin_eV": 0.53, "hole_mass_mₑ": 2.8, "hole_masses_by_direction_mₑ": {"along c": 1.3, "along b": 6.6, "along a": 7.3}, "hole_mass_within_layers_mₑ": 2.2, "hole_density_of_states_mass_mₑ": 5.4, "effective_density_of_valence_states_at_300_K_per_cm3": 3.1e+20, "distance_to_the_next_valence_band_of_its_spin_eV": 0.0}, "structure": {"cell": {"a": 8.739, "b": 7.239, "c": 4.976}, "sites": [["Mn", "2a", 0, 0.0685, 0], ["Sn", "2a", 0, 0.4854, 0.3723], ["Cl", "2a", 0, 0.0684, 0.5059], ["Cl", "2a", 0, 0.7374, -0.0065], ["Cl", "4b", 0.1943, 0.3158, 0.0275]], "relaxed_in": "r²SCAN+U+rVV10 (U = 1.7 eV on Mn)", "starting_structure": "a calculated one from the Alexandria database"}, "ground_state": {"method": "r²SCAN+U+rVV10", "program": "dft", "energy_above_hull_meV_per_atom": 78, "magnetic_order": "antiferromagnetic"}, "notes_on_the_results": {"notes": ["The magnetic cell is twice as large as the crystal's primitive cell. That folds the bands, so the next band can be the same one, brought from another wavevector.", "The remaining notes are on the crystal's structure and ground state.", "The crystal's relaxation moved far from the starting structure."]}, "run_times": {"this_property": ["r²SCAN+U+rVV10 single point with band energies, 6 runs (24 atoms, 72 k-points, spin-polarised): from 44 s (bands at 33 k-points) to 4.0 min (bands at 320 k-points) on 16 vCPUs, summing to 14 min.", "BoltzTraP2, band interpolation and Boltzmann transport (24 atoms, 14 bands, 548 irreducible k-points): 24 s on 4 vCPUs (Intel Xeon).", "Together these used 3.7 vCPU-hours."]}}